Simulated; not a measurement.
{"formula": "DyCoSn2", "space_group": "P-1", "property": "Raman spectrum", "method": {"name": "harmonic modes at Γ, from force constants by displacements in r²SCAN", "program": "Our DFT code, with our own scripts for the modes and their symmetries", "known_error": "In our tests on 8 metals, half of 23 measured Raman lines were met within 2.1%, but three were 13 to 15% off."}, "notes": ["The lines' areas aren't calculated.", "Scattering by magnons is left out.", "The k-points can move a metal's low modes far: in our tests a denser mesh raised one by half in one metal, and made a large imaginary one real in another.", "Our tests of these vibrations against measurement had no crystal with a partly filled 4f shell in the core.", "The values leave out spin–orbit coupling.", "The remaining notes are on the crystal's structure and ground state.", "Dy is calculated as trivalent, with its 4f electrons held in the core, so their moment and levels are left out. Its PAW file is pslibrary's, regenerated with an added f projector that was set by agreement with VASP.", "r²SCAN puts the magnetic metals Cr, Fe and Co too low in energy beside many of their compounds, so one that has been made can seem unstable, most of all where that element is among its competing phases.", "The ground state's values with spin–orbit coupling are our DFT code's without it, plus the changes that VASP finds in r²SCAN, since our DFT code can't add it with our PAW files that hold 4f electrons in the core."], "caution": "Some of these results are doubtful; see the notes after them.", "values": {"lines_allowed_by_symmetry": 12, "strongest_line_cm-1": null, "strongest_line_percent_of_area": null, "strongest_line_efficiency_1e-9_per_cm_per_sr": null, "total_efficiency_1e-9_per_cm_per_sr": null, "lines": [{"frequency_cm-1": 56, "symmetry": "Ag", "kinetic_energy_and_motion": "Dy 62%, Sn 38%"}, {"frequency_cm-1": 67, "symmetry": "Ag", "kinetic_energy_and_motion": "Dy 91%"}, {"frequency_cm-1": 86, "symmetry": "Ag", "kinetic_energy_and_motion": "Sn 49%, Dy 39%"}, {"frequency_cm-1": 107, "symmetry": "Ag", "kinetic_energy_and_motion": "Dy 80%, Sn 19%"}, {"frequency_cm-1": 114, "symmetry": "Ag", "kinetic_energy_and_motion": "Co 51%, Sn 47%"}, {"frequency_cm-1": 119, "symmetry": "Ag", "kinetic_energy_and_motion": "Co 55%, Sn 34%"}, {"frequency_cm-1": 136, "symmetry": "Ag", "kinetic_energy_and_motion": "Sn 79%"}, {"frequency_cm-1": 142, "symmetry": "Ag", "kinetic_energy_and_motion": "Sn 99%"}, {"frequency_cm-1": 144, "symmetry": "Ag", "kinetic_energy_and_motion": "Sn 79%, Co 16%"}, {"frequency_cm-1": 210, "symmetry": "Ag", "kinetic_energy_and_motion": "Sn 66%, Co 34%"}, {"frequency_cm-1": 215, "symmetry": "Ag", "kinetic_energy_and_motion": "Sn 64%, Co 36%"}, {"frequency_cm-1": 261, "symmetry": "Ag", "kinetic_energy_and_motion": "Co 81%, Sn 18%"}], "optical_modes_by_where_symmetry_allows_them": {"Raman": "12Ag", "infrared": "9Au"}}, "structure": {"cell": {"a": 4.321, "b": 4.355, "c": 9.369, "alpha": 96.03, "beta": 90.09, "gamma": 90.33}, "sites": [["Dy", "2i", 0.2487, 0.2025, 0.242], ["Co", "2i", 0.2503, 0.2924, 0.655], ["Sn", "2i", 0.2502, 0.7537, 0.5001], ["Sn", "2i", 0.2505, 0.3233, 0.9194]], "relaxed_in": "r²SCAN", "starting_structure": "a calculated one from the Materials Project"}, "ground_state": {"method": "r²SCAN", "program": "our DFT code", "energy_above_hull_meV_per_atom": 92, "magnetic_order_without_4f_moments": "antiferromagnetic"}, "notes_on_the_results": {"notes": ["In r²SCAN the crystal has no gap, so any laser would be in resonance.", "In its harmonic spectrum, by frozen waves, a mode at Γ or on the zone's boundary is too soft, beside the calculation's noise, to be sure of its frequency or that it's real.", "The remaining notes are on the crystal's structure and ground state.", "The crystal's structure is within 0.1 Å of space group P2_1/m.", "The crystal's relaxation began in space group Cmcm with 8 atoms in the primitive cell, and didn't keep that symmetry.", "Another structure of this formula, one from Alexandria in space group Cmcm, lies 19 meV per atom below the crystal.", "Only some starts reach its moments, and DFT often gives such a metal moments that the real one lacks, so this one's may not be real."]}, "run_times": {"this_property": ["Our DFT code, r²SCAN finite-difference Γ-point phonons with their ground state (16 atoms, 280 k-points, spin-polarised): 3.4 h on 16 vCPUs (Intel Xeon)."]}}